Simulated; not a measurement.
{"formula": "Tl3Bi3UTe8", "space_group": "R-3m", "property": "magnetic ground state among collinear orders", "method": {"name": "r²SCAN+rVV10", "program": "dft", "known_error": "On compounds of Ce, Yb and the actinides in our tests, it told rightly whether a magnet has a net moment or is an antiferromagnet in 29 of 41, and gave moments to 30 of 43 that have no magnetic order. Its competing phases and elements may have used any of our builds. Put on one zero, their energies agreed within 0.13 meV per atom in nine of ten, but about one magnetic run in fifty ended in another state."}, "notes": ["The moments are spins alone, and a site's is that within a sphere whose radius is about 0.4 of its atom's shortest bond.", "A label such as Te2 counts that element's sites, in the structure's order.", "A partly filled 5f shell has several states in r²SCAN, and a calculation can end in one that is up to 0.1 eV per atom above the lowest, with another gap and another ranking of the magnetic orders.", "The moments on uranium are the spins alone, without the orbital moment, which opposes the spin and is usually as large or larger. The real moments on uranium, and their order, may be quite different, or they may vanish.", "The ground state leaves out spin–orbit coupling, which may narrow or close its gap.", "With moments on an open 5f shell, the gap in r²SCAN+rVV10 was typically one to two thirds of HSE06's in our tests, both without spin–orbit coupling, which may narrow them."], "caution": "Some of these results are doubtful; see the notes after them.", "values": {"magnetic_order": "antiferromagnetic", "kind_of_order_is_decided_in_this_method": false, "net_moment_μB_per_formula_unit": 0.0, "site_moments_μB": {"U": [2.19, -2.19], "Te2": [0.04, -0.04]}, "list_of_orders_from_another_structure_or_filling": [{"order": "the ground state's order (spins opposed in 2/3 of the U–U pairs at 8.97 Å and 2/3 at 9.43 Å)", "energy_meV_per_magnetic_atom": -21}, {"order": "spins opposed in 2/3 of the U–U pairs at 8.97 Å and 1/3 at 9.43 Å", "energy_meV_per_magnetic_atom": -21}, {"order": "parallel spins", "energy_meV_per_magnetic_atom": 0}, {"order": "spins opposed in none of the U–U pairs at 8.97 Å and all at 9.43 Å", "energy_meV_per_magnetic_atom": 0.3}]}, "structure": {"cell": {"a": 8.955, "c": 23.689}, "sites": [["Tl", "9d", 0.5, 0, 0.5], ["Bi", "9e", 0.5, 0, 0], ["U", "3a", 0, 0, 0], ["Te", "6c", 0, 0, 0.2578], ["Te", "18h", 0.1646, 0.8354, 0.0743]], "relaxed_in": "r²SCAN+rVV10", "starting_structure": "a calculated one from the Alexandria database"}, "ground_state": {"method": "r²SCAN+rVV10", "program": "dft", "energy_above_hull_meV_per_atom": 37}, "notes_on_the_results": {"notes": ["By their coarse meshes of k-points, the list's energies can be several meV off.", "The magnetic order is undecided, since the lowest states are too close to rank with confidence. One of them has a net moment of 2.0 μB per formula unit, and the values are for another. Spins are opposed in 2/3 of the U–U pairs at 8.96 Å and in 2/3 at 9.44 Å. The spins form alternating (012) layers, 6.5 Å apart. With its spins parallel, the net moment is 2.00 μB per formula unit, which counts the spin outside the spheres too.", "This is the lowest state found from five collinear starts. The list's distances and energies, per U, are from rougher runs with fewer k-points, on the structure to which parallel spins first relaxed. With the full k-points, this state lies 0.2 meV per U below parallel spins. The gap depends on the order: in r²SCAN+rVV10 and on the same k-points, another state, with a net moment of 2.0 μB per formula unit, has a gap that is 0.13 eV narrower. The list leaves out the state without moments, which lies at +1395.", "Parallel spins gain 40 meV per U by a distortion that changes the crystal's symmetry, to which an opposed order led, and the comparison allows for that. Much of that gain may come from another filling of the f orbitals, and not from the atoms' moves.", "In its magnetic order, a distortion strains the crystal by up to 0.4%, which is averaged out in the structure that is given.", "The list is from before parallel spins gained 40 meV per U, so its differences hold much of that gain, and aren't couplings of the spins.", "A further run with spin–orbit coupling isn't counted, since we couldn't show that it has the same state of the electrons.", "The electrons can settle in several states here, whose bands differ. The runs for the bands were checked against the state that gives the energy, by their energy and their gap on its k-mesh.", "A further start on the same structure and k-points, with the DFT code's light search for a lower state, ended at the same energy. That search tries few states, and is no full test of this one's stability, so there may be a lower one, with other bands."]}}